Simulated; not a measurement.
{"property": "core-level binding energies and their shifts (XPS)", "surface": "bare α-Al₂O₃(0001)", "species": "AlMe3 (trimethylaluminium), adsorbed whole. Its Al is bonded to 3 O of the surface; 3 of its C are each bonded to 1 Al of the surface.", "structure_from": "r²SCAN+rVV10 in our DFT code relaxed it, after a search with a learned potential. It's the lowest structure found in which the adsorbate stays whole, but the search also met a lower product of a reaction. In that functional it lies at -3.96 eV from the clean slab and the free adsorbate.", "series": ["Core levels after adsorption of the methylaluminium chlorides on bare α-Al₂O₃(0001), changing the number of Cl", "Core levels after adsorption of compounds of Al on bare α-Al₂O₃(0001), changing the ligands", "Core levels after adsorption of the compounds MMe3 on bare α-Al₂O₃(0001), changing the central atom M", "Core levels after adsorption of AlMe3 on bare oxides, changing the oxide", "Core levels after adsorption of AlMe3 on bare Al₂O₃, changing its form and face", "Core levels after adsorption of AlMe3 on α-Al₂O₃(0001), changing how the surface is ended"], "slab": "The slab was cut from the bulk crystal, with 4 Al–O₃–Al layers, of which the lowest is held. Its back is bare and relaxed. Here its cell has 57 Al, 84 O, 3 C and 9 H in all, on 1.37 nm², which makes 0.73 of the added species per nm².", "definition": "A binding energy is the energy that takes one electron out of that atom's core shell, with the other electrons relaxed and the nuclei held, as in the main line of an X-ray photoelectron spectrum (XPS). It counts from the clean face's vacuum level, with the substrate's own lines held where they are on the clean face, as spectra are aligned in practice. A measured spectrum counts from the sample's Fermi level, and so lies several eV lower, so it's the distances between the lines here, the substrate's included, that compare with one. A shift is this line less the other, so that a positive one is a higher binding energy. Its initial-state part is the change in the depth of the shell's Kohn–Sham level without a hole, and its final-state part is the rest, which is negative where the hole is better screened. Satellites, multiplets and vibrations are left out.", "method": "Plane-wave PAW DFT in VASP 6.6.1, in r²SCAN, HSE06 and PBEsol, all on that one structure, with a cutoff of 450 eV, real-space projectors, Gaussian smearing of 0.05 eV, the Γ point, and the Coulomb kernel cut off across the vacuum. The PAW files are Al_GW, O, C and H. Each energy is the difference of two self-consistent total energies, with and without the hole (ΔSCF). The hole is spherical and has no spin, and the rest of the core is frozen. The runs have no spin. The electron leaves the slab. Our own classical correction turns the thin slab, with a hole in every cell, into a thick solid with one hole. It treats the hole as a charge in a layered dielectric (after Komsa and Pasquarello, Phys. Rev. Lett. 110, 095505, 2013), whose permittivity is the slab's own answer to a field in r²SCAN. With a hole the bands' fillings are held, with few or no empty bands, so VASP's warnings of too few bands and of their order are expected. The energy is minimised until a step gains under 3 meV, or for at most 16 steps (twice, if those still gain over 30), in PBEsol from the ground state's orbitals, and then in each other functional from the last one's. That aims at the state which grows out of the ground state, though where the hole pulls an empty level down, electrons can drift into it. Charges are Bader's, from critic2, and count the hole's own. They're only a rough guide to a shift, since a hole makes its atom's basin swell, and the border between two atoms of one element moves easily. So a species' gain of Bader electrons overstates what the hole draws from the slab, most of all where its atom is bonded to the surface. A bond here is a distance within about 0.4 Å of the sum of two covalent radii.", "scale": "The calculation gives only differences, so each functional is made to match one measured line of each element, which no shift depends on: Al 2p3/2 at 72.7 eV from the Fermi level in aluminium (as given by Preobrajenski et al., 2021), with HSE06 made to match r²SCAN on AlCl3 gas instead; C 1s at 290.84 eV in CH4 gas (as given by Wang and Chong, 2025); O 1s at 539.9 eV in H2O gas (as given by Ozaki et al., 2016). ", "known_errors": "Our lab check was on OH, water and small molecules on oxides, half of them on TiO₂. r²SCAN missed 14 measured shifts between two lines of one element in one sample by 0.30 eV on average, or 11% of their mean size (HSE06 by 0.31 eV and PBEsol by 0.29 eV), and by 1.1 at most, and had the right sign in 14 of the 14 of 0.2 eV or more. It missed 4 distances between lines of unlike elements by 0.34 eV on average, or 0.16% (HSE06 by 0.26 eV and PBEsol by 0.53 eV), and by 0.5 at most. That met our own marks. It had no case like this one, with such a species on this sort of substrate, so these values' errors may be larger. The scale of Al is set in a metallic crystal, and carries over to other materials less well. On such scales r²SCAN's binding energies of gases were off from measurements by -0.1 to +0.1 eV for Sn, -1.2 to -0.3 eV for Ti, -1.1 to -0.3 eV for Cr, +0.3 to +0.4 eV for Fe and +0.2 to +0.9 eV for Co (at most 0.3%), and no other element was tested. A distance between such a line and another element's has that error too, and shifts between like compounds should be surer. On the molecules by which we chose the PAW files, r²SCAN's shifts differed on average from those of all-electron PySCF, whose whole core relaxes, by 0.15 eV for Al (6%; 6 molecules; 0.09 eV in the final-state part alone), 0.05 eV for C (1%; 10 molecules; 0.03 eV in the final-state part alone) and 0.03 eV for O (2%; 8 molecules; 0.05 eV in the final-state part alone). In tests on a few insulators and semiconductors, a line moved by 0.03 eV on average and 0.16 at most with the holes twice as far apart, at the same coverage (21 holes, in PBEsol); by 0.03 eV on average and 0.10 at most with a thicker slab (9 holes, in PBEsol); by 0.01 eV on average and 0.08 at most with a finer k-mesh (15 holes, in PBEsol); by 0.03 eV on average and 0.13 at most with a cutoff of 600 eV and exact projectors (9 holes, in r²SCAN). Between our thin slabs of one compound, the distance of the substrate's own lines from each other varies by up to about 0.4 eV (0.7 in SrTiO₃). No shift of a surface species from a free molecule was checked against measurements, and such a one also has the error of the face's vacuum level. The lines are for this coverage, and include the field of the species in the other cells. In three PBEsol tests outside metals, a quarter of the coverage moved a line by 0.14 to 0.37 eV, or 14 to 27% of the species' change to the vacuum level. A line also depends on its structure: bonds 0.02 Å shorter moved one molecule's Hf 4f by 0.22 eV.", "substrate": {"about": "Its own lines are of a hole on one atom near the clean slab's middle, which is only 3 Å under its outermost atoms, moved by their initial-state shifts to the mean of that element's atoms there.", "binding_energy_eV": {"Al 2p3/2": {"r²SCAN": 78.69, "HSE06": 78.57, "PBEsol": 78.47}, "O 1s": {"r²SCAN": 535.34, "HSE06": 535.24, "PBEsol": 535.46}}, "electronic_permittivity_in_the_slab's_middle_in_r²SCAN": 3.2, "change_of_the_vacuum_level_from_the_clean_face's_in_r²SCAN_eV": -0.42}, "lines": [{"line": "Al 2p3/2", "atom": "Al1", "which_is": "Al in AlMe3, bonded to 3 C, and to 3 O of the surface", "atoms_like_it_with_itself": 1, "bond_lengths_ang": {"C": [2.24, 2.25, 2.25], "surface O": [1.91, 1.91, 1.91]}, "height_over_the_clean_face's_outermost_heavy_atom_ang": 1.1, "binding_energy_eV": {"r²SCAN": 79.88, "HSE06": 79.82, "PBEsol": 79.63}, "shifts": [{"from": "the substrate's own line", "eV": {"r²SCAN": 1.19, "HSE06": 1.25, "PBEsol": 1.15}, "initial-state_part_in_r²SCAN_eV": 1.32, "final-state_part_in_r²SCAN_eV": -0.13}, {"from": "free AlMe3's Al bonded to 3 C", "eV": {"r²SCAN": 0.54, "HSE06": 0.52, "PBEsol": 0.31}, "initial-state_part_in_r²SCAN_eV": 1.94, "final-state_part_in_r²SCAN_eV": -1.4}], "in_r²SCAN": {"bader_charge_without_and_with_the_hole_e": [2.44, 2.56], "species'_gain_of_bader_electrons_with_the_hole": 0.31, "correction_for_the_hole's_images_already_included_eV": 2.35}}, {"line": "C 1s", "atom": "C2", "which_is": "C in AlMe3, bonded to 3 H and Al, and to Al of the surface", "atoms_like_it_with_itself": 3, "bond_lengths_ang": {"H": [1.09, 1.09, 1.11], "Al": [2.25], "surface Al": [2.13]}, "height_over_the_clean_face's_outermost_heavy_atom_ang": 2.3, "binding_energy_eV": {"r²SCAN": 289.58, "HSE06": 289.6, "PBEsol": 289.66}, "shifts": [{"from": "free AlMe3's C bonded to 3 H and Al", "eV": {"r²SCAN": 0.13, "HSE06": 0.12, "PBEsol": 0.12}, "initial-state_part_in_r²SCAN_eV": 1.17, "final-state_part_in_r²SCAN_eV": -1.04}], "in_r²SCAN": {"bader_charge_without_and_with_the_hole_e": [-0.84, -1.41], "species'_gain_of_bader_electrons_with_the_hole": 0.16, "correction_for_the_hole's_images_already_included_eV": 2.49}}, {"line": "O 1s", "atom": "O3", "which_is": "surface O bonded to 3 Al, and to Al of the species", "atoms_like_it_with_itself": 3, "bond_lengths_ang": {"Al": [1.78, 1.84, 2.01], "species Al": [1.91]}, "height_over_the_clean_face's_outermost_heavy_atom_ang": -0.2, "binding_energy_eV": {"r²SCAN": 536.25, "HSE06": 536.16, "PBEsol": 536.34}, "shifts": [{"from": "the substrate's own line", "eV": {"r²SCAN": 0.91, "HSE06": 0.92, "PBEsol": 0.88}, "initial-state_part_in_r²SCAN_eV": 0.62, "final-state_part_in_r²SCAN_eV": 0.29}], "in_r²SCAN": {"bader_charge_without_and_with_the_hole_e": [-1.69, -0.98], "correction_for_the_hole's_images_already_included_eV": 2.22}}, {"line": "Al 2p3/2", "atom": "Al4", "which_is": "surface Al bonded to 3 O, and to C of the species", "atoms_like_it_with_itself": 3, "bond_lengths_ang": {"O": [1.71, 1.72, 1.78], "species C": [2.13]}, "height_over_the_clean_face's_outermost_heavy_atom_ang": 0.4, "binding_energy_eV": {"r²SCAN": 78.91, "HSE06": 78.84, "PBEsol": 78.77}, "shifts": [{"from": "the substrate's own line", "eV": {"r²SCAN": 0.22, "HSE06": 0.27, "PBEsol": 0.29}, "initial-state_part_in_r²SCAN_eV": -0.03, "final-state_part_in_r²SCAN_eV": 0.25}], "in_r²SCAN": {"bader_charge_without_and_with_the_hole_e": [2.46, 2.85], "correction_for_the_hole's_images_already_included_eV": 2.25}}], "agreement_of_the_functionals": {"shifts_whose_sign_they_agree_on": 5, "shifts_whose_sign_they_disagree_on": 0, "their_mean_span": "0.09 eV, or 15% of the shifts' mean size"}, "clean_face's_top_atoms'_binding_energies_in_r²SCAN_eV": ["Al bonded to 3 O, 0.0 Å deep: 79.04", "O bonded to 3 Al, 0.1 Å deep: 535.48", "Al bonded to 6 O, 1.0 Å deep: 78.19", "Al bonded to 6 O, 1.3 Å deep: 78.65"], "structure": {"about": "In Å, with z along the outward normal. The atoms with lines are numbered, and the rest of the species and the slab's nearest atoms follow.", "cell_ang": [[12.576, 0.0, 0.0], [-6.288, 10.891, 0.0], [0.0, 0.0, 20.0]], "atoms": ["Al1 0.00 0.00 0.00", "C2 -1.49 1.16 1.22", "O3 -1.12 -0.88 -1.27", "Al4 -1.79 2.01 -0.71", "H -0.77 1.20 2.04", "H -2.28 0.46 1.48", "H -1.96 2.16 1.37", "C 1.75 0.72 1.22", "H 1.43 0.08 2.04", "H 1.52 1.76 1.47", "H 2.85 0.66 1.37", "C -0.25 -1.87 1.22", "H -0.63 -1.27 2.05", "H -0.88 -2.78 1.37", "H 0.76 -2.21 1.46", "O -3.06 1.02 -1.29", "O -2.04 3.64 -1.20", "O -0.20 1.41 -1.27", "Al -0.85 -2.55 -0.71", "Al -2.70 -0.50 -2.14", "O 1.32 -0.53 -1.27", "Al 0.00 0.00 -2.68", "Al 2.63 0.54 -0.71", "O -1.59 0.45 -3.45", "O -2.40 -1.95 -3.37", "O 0.41 -1.60 -3.45", "O -3.79 -1.60 -1.21", "O 0.65 -3.16 -1.29", "O -2.13 -3.59 -1.20", "O 2.42 2.14 -1.29", "O 4.18 -0.05 -1.20", "Al -3.56 4.11 -2.06", "Al 0.92 2.58 -2.14", "O -0.48 3.06 -3.37", "O -4.71 3.03 -1.21", "O 0.51 4.08 -1.21", "O -3.32 2.71 -3.39", "Al -4.49 1.56 -2.37", "Al -0.90 4.63 -2.34"]}, "run_times": ["the ground state of a slab in VASP, in PBEsol and then r²SCAN and then HSE06, with its answer to a field (153 atoms): 1,536 s on 16 vCPUs (Intel Xeon).", "a core hole of a slab in VASP, in PBEsol and then r²SCAN and then HSE06, 4 runs (153 atoms): 787 to 1,026 s each on 16 vCPUs (AMD EPYC)."]}